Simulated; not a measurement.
{"formula": "CrP3O9", "space_group": "C2/c", "property": "infrared spectrum", "method": {"name": "r²SCAN+U (U = 1 eV on Cr), from the harmonic vibrations at Γ and the Born charges, with those charges from Berry phases, and with the electronic permittivity in HSE06", "program": "dft", "known_error": "In our tests of r²SCAN on 200 measured infrared and Raman lines of 41 crystals, half of the frequencies were within 1.6% and nine in ten within 7%, soft ones worst, but no intensity was compared with a measurement; none of those tests was on a magnet."}, "notes": ["In our tests HSE06's electronic permittivity was 5% below the measured one in MnO, and 7 to 25% below PBEsol+U's in four oxides.", "By symmetry, the optical modes are 16Ag + 17Bg, seen in Raman spectra alone; and 21Au + 21Bu, seen in infrared spectra alone.", "Only a few kinds of bond are examined in naming a mode's motion, so it may also stretch others.", "The lines are at their harmonic, transverse frequencies, and a negative one is imaginary. Stability away from Γ wasn't calculated. Intensities are areas, averaged over directions and for a mole of the formula as it's written. A relative one has the largest as 100, and is null where symmetry forbids the line. Brackets give the direction of the field that is absorbed. Only the main shares of the kinetic energy are given.", "The remaining notes are on the crystal's structure and ground state.", "In our tests on oxides, the gap in r²SCAN with a U missed measured ones by 0.5 eV on average, and was about as often too wide as too narrow.", "r²SCAN+U can choose the wrong magnetic order, or give one to a crystal that really has none."], "caution": "Some of these results are doubtful; see the notes after them.", "values": {"infrared_active_lines": 42, "strongest_line_cm-1": null, "as_calculated_for_the_unstable_structure": {"strongest_line_cm-1": 1037, "its_intensity_km_per_mol": 2052, "total_intensity_km_per_mol": 13067, "highest_polar_longitudinal_frequency_cm-1": 1344, "lines": [{"frequency_cm-1": -62, "symmetry": "Bu (⊥ b)", "relative_intensity": 0, "raman_active": false, "kinetic_energy": "O 93%"}, {"frequency_cm-1": 12, "symmetry": "Au (∥ b)", "relative_intensity": 0, "raman_active": false, "kinetic_energy": "O 96%"}, {"frequency_cm-1": 99, "symmetry": "Bu (⊥ b)", "relative_intensity": 0, "raman_active": false, "kinetic_energy": "O 87%"}, {"frequency_cm-1": 100, "symmetry": "Bg", "relative_intensity": null, "raman_active": true, "kinetic_energy": "O 84%, P 16%"}, {"frequency_cm-1": 107, "symmetry": "Au (∥ b)", "relative_intensity": 0, "raman_active": false, "kinetic_energy": "O 85%"}, {"frequency_cm-1": 144, "symmetry": "Bg", "relative_intensity": null, "raman_active": true, "kinetic_energy": "O 83%, P 17%"}, {"frequency_cm-1": 148, "symmetry": "Bu (⊥ b)", "relative_intensity": 0, "raman_active": false, "kinetic_energy": "O 77%, P 21%"}, {"frequency_cm-1": 149, "symmetry": "Au (∥ b)", "relative_intensity": 0, "raman_active": false, "kinetic_energy": "O 57%, P 35%"}, {"frequency_cm-1": 162, "symmetry": "Ag", "relative_intensity": null, "raman_active": true, "kinetic_energy": "O 88%"}, {"frequency_cm-1": 186, "symmetry": "Bu (⊥ b)", "relative_intensity": 0, "raman_active": false, "kinetic_energy": "O 67%, P 19%"}, {"frequency_cm-1": 196, "symmetry": "Bu (⊥ b)", "relative_intensity": 0, "raman_active": false, "kinetic_energy": "O 83%"}, {"frequency_cm-1": 206, "symmetry": "Bg", "relative_intensity": null, "raman_active": true, "kinetic_energy": "O 84%, P 16%"}, {"frequency_cm-1": 213, "symmetry": "Ag", "relative_intensity": null, "raman_active": true, "kinetic_energy": "O 81%, P 19%"}, {"frequency_cm-1": 225, "symmetry": "Au (∥ b)", "relative_intensity": 0, "raman_active": false, "kinetic_energy": "O 41%, Cr 35%, P 24%"}, {"frequency_cm-1": 231, "symmetry": "Bg", "relative_intensity": null, "raman_active": true, "kinetic_energy": "O 80%, P 20%"}, {"frequency_cm-1": 255, "symmetry": "Bg", "relative_intensity": null, "raman_active": true, "kinetic_energy": "O 78%, P 22%"}, {"frequency_cm-1": 256, "symmetry": "Au (∥ b)", "relative_intensity": 0, "raman_active": false, "kinetic_energy": "O 49%, Cr 48%"}, {"frequency_cm-1": 265, "symmetry": "Bu (⊥ b)", "relative_intensity": 0, "raman_active": false, "kinetic_energy": "Cr 61%, O 27%"}, {"frequency_cm-1": 279, "symmetry": "Ag", "relative_intensity": null, "raman_active": true, "kinetic_energy": "O 80%, P 20%"}, {"frequency_cm-1": 302, "symmetry": "Au (∥ b)", "relative_intensity": 0, "raman_active": false, "kinetic_energy": "O 81%"}, {"frequency_cm-1": 304, "symmetry": "Bg", "relative_intensity": null, "raman_active": true, "kinetic_energy": "O 95%"}, {"frequency_cm-1": 307, "symmetry": "Ag", "relative_intensity": null, "raman_active": true, "kinetic_energy": "O 95%"}, {"frequency_cm-1": 317, "symmetry": "Bu (⊥ b)", "relative_intensity": 10, "raman_active": false, "kinetic_energy": "O 47%, Cr 45%"}, {"frequency_cm-1": 333, "symmetry": "Au (∥ b)", "relative_intensity": 1, "raman_active": false, "kinetic_energy": "O 53%, Cr 42%"}, {"frequency_cm-1": 337, "symmetry": "Au (∥ b)", "relative_intensity": 2, "raman_active": false, "kinetic_energy": "O 80%"}, {"frequency_cm-1": 338, "symmetry": "Ag", "relative_intensity": null, "raman_active": true, "kinetic_energy": "O 81%, P 19%"}, {"frequency_cm-1": 344, "symmetry": "Bu (⊥ b)", "relative_intensity": 7, "raman_active": false, "kinetic_energy": "O 54%, Cr 32%"}, {"frequency_cm-1": 353, "symmetry": "Au (∥ b)", "relative_intensity": 13, "raman_active": false, "kinetic_energy": "O 50%, Cr 43%"}, {"frequency_cm-1": 358, "symmetry": "Ag", "relative_intensity": null, "raman_active": true, "kinetic_energy": "O 90%"}, {"frequency_cm-1": 367, "symmetry": "Bg", "relative_intensity": null, "raman_active": true, "kinetic_energy": "O 85%, P 15%"}, {"frequency_cm-1": 368, "symmetry": "Bu (⊥ b)", "relative_intensity": 2, "raman_active": false, "kinetic_energy": "O 89%"}, {"frequency_cm-1": 385, "symmetry": "Bu (⊥ b)", "relative_intensity": 18, "raman_active": false, "kinetic_energy": "O 62%, Cr 33%"}, {"frequency_cm-1": 399, "symmetry": "Ag", "relative_intensity": null, "raman_active": true, "kinetic_energy": "O 87%"}, {"frequency_cm-1": 400, "symmetry": "Au (∥ b)", "relative_intensity": 1, "raman_active": false, "kinetic_energy": "O 85%"}, {"frequency_cm-1": 412, "symmetry": "Bg", "relative_intensity": null, "raman_active": true, "kinetic_energy": "O 89%"}, {"frequency_cm-1": 418, "symmetry": "Ag", "relative_intensity": null, "raman_active": true, "kinetic_energy": "O 96%"}, {"frequency_cm-1": 423, "symmetry": "Au (∥ b)", "relative_intensity": 6, "raman_active": false, "kinetic_energy": "O 84%"}, {"frequency_cm-1": 430, "symmetry": "Bu (⊥ b)", "relative_intensity": 0, "raman_active": false, "kinetic_energy": "O 81%"}, {"frequency_cm-1": 440, "symmetry": "Au (∥ b)", "relative_intensity": 18, "raman_active": false, "kinetic_energy": "O 86%"}, {"frequency_cm-1": 457, "symmetry": "Bu (⊥ b)", "relative_intensity": 34, "raman_active": false, "kinetic_energy": "O 63%, P 33%"}, {"frequency_cm-1": 470, "symmetry": "Bg", "relative_intensity": null, "raman_active": true, "kinetic_energy": "O 55%, P 45%"}, {"frequency_cm-1": 493, "symmetry": "Ag", "relative_intensity": null, "raman_active": true, "kinetic_energy": "O 64%, P 36%"}, {"frequency_cm-1": 496, "symmetry": "Au (∥ b)", "relative_intensity": 11, "raman_active": false, "kinetic_energy": "O 56%, P 25%, Cr 19%"}, {"frequency_cm-1": 513, "symmetry": "Bg", "relative_intensity": null, "raman_active": true, "kinetic_energy": "O 66%, P 34%"}, {"frequency_cm-1": 541, "symmetry": "Bu (⊥ b)", "relative_intensity": 13, "raman_active": false, "kinetic_energy": "O 57%, P 35%"}, {"frequency_cm-1": 550, "symmetry": "Bu (⊥ b)", "relative_intensity": 5, "raman_active": false, "kinetic_energy": "O 61%, P 24%"}, {"frequency_cm-1": 562, "symmetry": "Bg", "relative_intensity": null, "raman_active": true, "kinetic_energy": "O 64%, P 36%"}, {"frequency_cm-1": 565, "symmetry": "Au (∥ b)", "relative_intensity": 0, "raman_active": false, "kinetic_energy": "O 55%, P 31%"}, {"frequency_cm-1": 570, "symmetry": "Ag", "relative_intensity": null, "raman_active": true, "kinetic_energy": "O 80%, P 20%"}, {"frequency_cm-1": 589, "symmetry": "Bu (⊥ b)", "relative_intensity": 9, "raman_active": false, "kinetic_energy": "O 56%, P 27%, Cr 18%"}, {"frequency_cm-1": 602, "symmetry": "Au (∥ b)", "relative_intensity": 0, "raman_active": false, "kinetic_energy": "O 72%, P 16%"}, {"frequency_cm-1": 655, "symmetry": "Ag", "relative_intensity": null, "raman_active": true, "kinetic_energy": "P 58%, O 42%"}, {"frequency_cm-1": 684, "symmetry": "Au (∥ b)", "relative_intensity": 8, "raman_active": false, "kinetic_energy": "P 60%, O 36%"}, {"frequency_cm-1": 698, "symmetry": "Bg", "relative_intensity": null, "raman_active": true, "kinetic_energy": "P 58%, O 42%"}, {"frequency_cm-1": 724, "symmetry": "Ag", "relative_intensity": null, "raman_active": true, "kinetic_energy": "P 82%, O 18%"}, {"frequency_cm-1": 747, "symmetry": "Bu (⊥ b)", "relative_intensity": 8, "raman_active": false, "kinetic_energy": "P 69%, O 30%"}, {"frequency_cm-1": 780, "symmetry": "Bg", "relative_intensity": null, "raman_active": true, "kinetic_energy": "P 81%, O 19%"}, {"frequency_cm-1": 991, "symmetry": "Bu (⊥ b)", "relative_intensity": 47, "raman_active": false, "kinetic_energy": "O 87%", "motion": "stretches P–O"}, {"frequency_cm-1": 1037, "symmetry": "Au (∥ b)", "relative_intensity": 100, "raman_active": false, "kinetic_energy": "O 78%, P 22%", "motion": "stretches P–O"}, {"frequency_cm-1": 1049, "symmetry": "Bg", "relative_intensity": null, "raman_active": true, "kinetic_energy": "O 81%, P 19%", "motion": "stretches P–O"}, {"frequency_cm-1": 1076, "symmetry": "Au (∥ b)", "relative_intensity": 20, "raman_active": false, "kinetic_energy": "O 79%, P 21%", "motion": "stretches P–O"}, {"frequency_cm-1": 1082, "symmetry": "Ag", "relative_intensity": null, "raman_active": true, "kinetic_energy": "O 72%, P 28%", "motion": "stretches P–O"}, {"frequency_cm-1": 1086, "symmetry": "Bu (⊥ b)", "relative_intensity": 88, "raman_active": false, "kinetic_energy": "O 73%, P 27%", "motion": "stretches P–O"}, {"frequency_cm-1": 1156, "symmetry": "Ag", "relative_intensity": null, "raman_active": true, "kinetic_energy": "O 92%", "motion": "stretches P–O"}, {"frequency_cm-1": 1172, "symmetry": "Bg", "relative_intensity": null, "raman_active": true, "kinetic_energy": "O 77%, P 23%", "motion": "stretches P–O"}, {"frequency_cm-1": 1177, "symmetry": "Au (∥ b)", "relative_intensity": 1, "raman_active": false, "kinetic_energy": "O 87%", "motion": "stretches P–O"}, {"frequency_cm-1": 1180, "symmetry": "Bu (⊥ b)", "relative_intensity": 31, "raman_active": false, "kinetic_energy": "O 90%", "motion": "stretches P–O"}, {"frequency_cm-1": 1195, "symmetry": "Au (∥ b)", "relative_intensity": 9, "raman_active": false, "kinetic_energy": "O 84%, P 16%", "motion": "stretches P–O"}, {"frequency_cm-1": 1203, "symmetry": "Bu (⊥ b)", "relative_intensity": 91, "raman_active": false, "kinetic_energy": "O 59%, P 41%", "motion": "stretches P–O"}, {"frequency_cm-1": 1207, "symmetry": "Ag", "relative_intensity": null, "raman_active": true, "kinetic_energy": "O 70%, P 30%", "motion": "stretches P–O"}, {"frequency_cm-1": 1218, "symmetry": "Au (∥ b)", "relative_intensity": 29, "raman_active": false, "kinetic_energy": "O 58%, P 42%", "motion": "stretches P–O"}, {"frequency_cm-1": 1223, "symmetry": "Ag", "relative_intensity": null, "raman_active": true, "kinetic_energy": "O 63%, P 37%", "motion": "stretches P–O"}, {"frequency_cm-1": 1226, "symmetry": "Bg", "relative_intensity": null, "raman_active": true, "kinetic_energy": "O 60%, P 40%", "motion": "stretches P–O"}, {"frequency_cm-1": 1231, "symmetry": "Bu (⊥ b)", "relative_intensity": 52, "raman_active": false, "kinetic_energy": "O 58%, P 41%", "motion": "stretches P–O"}, {"frequency_cm-1": 1336, "symmetry": "Bg", "relative_intensity": null, "raman_active": true, "kinetic_energy": "O 60%, P 40%", "motion": "stretches P–O"}]}}, "structure": {"cell": {"a": 13.074, "b": 6.457, "c": 9.355, "beta": 126.18}, "sites": [["Cr", "4c", 0.25, 0.25, 0], ["P", "4e", 0, 0.4553, 0.25], ["P", "8f", 0.1145, 0.0952, 0.1791], ["O", "4a", 0, 0, 0], ["O", "8f", 0.0571, 0.311, 0.1775], ["O", "8f", 0.1025, 0.4271, 0.9074], ["O", "8f", 0.1403, 0.0288, 0.8314], ["O", "8f", 0.2236, 0.1321, 0.1709]], "relaxed_in": "r²SCAN+U (U = 1 eV on Cr)", "starting_structure": "a calculated one from the Materials Project"}, "ground_state": {"method": "r²SCAN+U", "program": "dft", "energy_above_hull_meV_per_atom": 11, "magnetic_order": "antiferromagnetic"}, "notes_on_the_results": {"notes": ["The second strongest line, at 1203 cm⁻¹, is 91% as strong as the strongest, so a small error could make them change places. No line or strength counts as a value, since the structure is unstable.", "The Born charges, as means over directions and each element's atoms, are 3.62 for Cr, 4.15 for P and −1.78 for O. A line's dipole needn't follow from the mean Born charges, since their principal values run from −4.04 to −0.87 for O.", "An imaginary frequency means that in r²SCAN+U the crystal would distort along that vibration. Moving the atoms along the vibration at 62i cm⁻¹ would lower the space group to Cc.", "The remaining notes are on the crystal's structure and ground state.", "The crystal lies 11 meV per atom above another structure of this formula, a measured one (COD 2106239) in space group P2_1/c."]}, "run_times": {"this_property": ["r²SCAN+U finite-difference Γ-point phonons with their ground state (52 atoms, 18 k-points, spin-polarised): 12 min on 16 vCPUs (AMD EPYC).", "r²SCAN+U single point with Berry-phase polarisation, 40 runs (52 atoms, 36 k-points, spin-polarised): 20 s to 2.0 min each on 16 vCPUs, summing to 35 min.", "HSE06 single point (52 atoms, 9 k-points, spin-polarised): 57 s on 16 vCPUs (AMD EPYC).", "HSE06 DFPT permittivity and Born charges with their ground state (52 atoms, 9 k-points, further k-points of its own for the field's response, spin-polarised): 7.3 min on 32 vCPUs (AMD EPYC).", "Together these used 17 vCPU-hours."]}}